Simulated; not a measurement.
{"formula": "Ti3Ru4Ga", "space_group": "Pmmm", "property": "orbital make-up of the electronic states", "method": {"name": "r²SCAN, with Löwdin's projections of the states", "program": "our DFT code", "known_error": "In our tests on 61 crystals, our DFT code and VASP agreed within 0.05 eV on a centre and 1 point on a share nine times in ten, but another choice of orbitals often changes a share by 10 to 60% of itself, and typically moves a centre by 0.1 eV, or by 0.3 for an early metal's d and 0.7 for a metal's p."}, "notes": ["Our DFT code projects the states on free atoms' orbitals, made orthogonal by Löwdin's method, and our own script averages over energy, so counts and shares are approximate.", "A shell's centre is the mean energy of the middle 80% of its filled states, over all its element's atoms, and its marks are the means around their 10% and 90% points. Its count includes its share of the bonds, so a formally empty shell has one too.", "Energies are from the Fermi level, and states are counted down to −12 eV, or −17 for Ti 3d, Ga 4s and Ga 4p. A shell may have gaps between its marks, so its centre is a mean and needn't be a level. Weight in a distant band can pull a mark far out, and the centre too.", "Densities of states are of both spins, and are converged to about 5%, except beside narrow peaks and in dips. Those at the Fermi level are averaged over about 0.1 eV, so beside a steep edge they take in its tail.", "The rest of the states lies in shells that aren't named, such as most elements' outer s, or in no orbital, as between the atoms. Most metals' empty p shells aren't projected on, so their neighbours' counts and shares take in part of that weight."], "structure": {"cell": {"a": 3.068, "b": 4.282, "c": 8.616}, "sites": [["Ti", "1a", 0, 0, 0], ["Ti", "2r", 0, 0.5, 0.2573], ["Ru", "1f", 0.5, 0.5, 0], ["Ru", "1h", 0.5, 0.5, 0.5], ["Ru", "2s", 0.5, 0, 0.248], ["Ga", "1c", 0, 0, 0.5]], "relaxed_in": "r²SCAN", "starting_structure": "a calculated one from the Alexandria database"}, "values": {"filled_shells": {"Ti 3d": {"electrons_per_atom": 2.7, "centre_eV": -2.41, "lower_mark_eV": -4.2, "upper_mark_eV": -0.6}, "Ru 4d": {"electrons_per_atom": 7.4, "centre_eV": -2.49, "lower_mark_eV": -4.2, "upper_mark_eV": -0.8}, "Ga 4s": {"electrons_per_atom": 1.1, "centre_eV": -7.37, "lower_mark_eV": -8.9, "upper_mark_eV": -3.3}, "Ga 4p": {"electrons_per_atom": 2.3, "centre_eV": -3.47, "lower_mark_eV": -6.0, "upper_mark_eV": -0.9}}, "states_at_the_fermi_level_per_eV_per_atom": 0.32, "mean_states_per_eV_per_atom_in_ranges_from_the_fermi_level": {"−1.5 to 0 eV": 0.9, "−0.3 to 0 eV": 0.52, "0 to 0.3 eV": 0.24, "0 to 1.5 eV": 0.42}, "shares_at_the_fermi_level_percent": {"Ru 4d": 38, "Ti 3d": 31, "Ga 4p": 8, "Ga 4s": 1, "the rest": 22}, "states_at_the_fermi_level_per_eV_per_atom_of_its_element": {"Ti 3d": 0.27, "Ru 4d": 0.25, "Ga 4s": 0.026, "Ga 4p": 0.21}}, "ground_state": {"method": "r²SCAN", "program": "our DFT code", "energy_above_hull_meV_per_atom": 14, "magnetic_order": "none"}, "notes_on_the_results": {"notes": ["Within 1.5 eV of the Fermi level the density of states, per eV and atom and averaged over about 0.1 eV, is highest (2.09) at the upper end of that range. Within 1.5 eV of the Fermi level it is lowest (0.14) at +0.55 eV.", "The remaining notes are on the crystal's structure and ground state.", "The crystal lies 14 meV per atom above another structure of this formula, one built by analogy with a form of Ti₃Co₄Ga, in space group R-3m."]}, "run_times": {"this_property": ["Our DFT code, r²SCAN single point with density of states (8 atoms, 384 k-points, 2,520-point k-mesh for the density of states): 21 s on 16 vCPUs (AMD EPYC)."]}}